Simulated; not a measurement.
{"material": "amorphous B₀.₆Al₀.₄O₁.₅ on monolayer WSe₂", "family": "amorphous insulators on monolayer channels", "design": {"channel": "WSe2", "host": "B", "guest": "Al", "share": 0.4, "nitrogen": 0}, "what": "one cell of amorphous B₀.₆Al₀.₄O₁.₅", "formula": "Al20B30O75", "method": "Quenched from the melt with the learned potential PET-MAD, which also gave the vibrations, and relaxed with its cell in r²SCAN (our DFT code). The gap with vibrations is from one snapshot, so its difference from the gap at rest is noisy. A gap is at Γ. It passes over one filled level for every 20 anions, and up to as many empty ones that are spread over fewer than ten atoms. The optical permittivity is from r²SCAN in VASP.", "check_against_measurements": {"summary": "This method failed its check, against 20 barriers for holes by photoemission on MoS₂ and WS₂ of one or more layers. A change of insulator was 1.31 eV off (root mean square), where 0.5 was allowed and predicting no change gives 1.28. The values were 1.0 eV off, and the worst, one each of TiO₂ and ZnO, 2.5 eV. Three changes of channel on silica were 0.95 eV off, against 0.57. Six conduction edges by internal photoemission were from 0.4 eV too low to 1.4 eV too high. These figures are from before hydrogen was tethered to the anions in the melt. The channel's gap, which the barrier for electrons subtracts, is unchecked, as are the density, the permittivity and the bonds.", "properties": {}}, "caveats": ["By our own rule, a cell is partly crystallised if its cations' strongest Bragg peak is over half a perfect crystal's. Glassy ones have 0.15 to 0.4 of it, and some lie between.", "The hybrid's gaps of these glasses can miss those of real films by about 2 eV either way. Silica's is 9.9 eV against a measured 8.9 (Afanas'ev and Stesmans, 2000)."], "quench_ps": 14.1, "partly_crystallised": false, "density_g_cm3": 2.1, "optical_permittivity_zz": 2.191, "gap_ev": {"r2scan": 5.342, "hse06": 6.46, "dielectric_dependent_pbe0": 9.324, "dielectric_dependent_pbe0_with_vibrations": 8.82}, "cations": {"Al": {"anions_around": 4.25, "median_bond_angstrom": 1.78}, "B": {"anions_around": 3.033, "median_bond_angstrom": 1.371}}, "largest_force_left_ev_angstrom": 0.026, "structure_from_learned_potential": {"lattice_angstrom": [[11.791, 0.0, 0.0], [0.0, 11.791, 0.0], [0.0, 0.0, 11.791]], "sites_fractional": [["B", 0.5032, 0.1264, 0.0418], ["O", 0.7149, 0.4144, 0.4844], ["O", 0.4054, 0.5624, 0.4062], ["O", 0.7869, 0.4252, 0.9896], ["O", 0.4514, 0.6097, 0.2138], ["O", 0.7386, 0.805, 0.4722], ["O", 0.6731, 0.6629, 0.305], ["B", 0.7958, 0.6938, 0.2946], ["O", 0.9622, 0.861, 0.8879], ["O", 0.6515, 0.1348, 0.2911], ["O", 0.2763, 0.9357, 0.8467], ["O", 0.4962, 0.1328, 0.5897], ["O", 0.1079, 0.3009, 0.3624], ["O", 0.5022, 0.7918, 0.4231], ["B", 0.9945, 0.7712, 0.9552], ["O", 0.105, 0.0616, 0.7383], ["B", 0.4502, 0.8876, 0.3983], ["Al", 0.4113, 0.3843, 0.6531], ["B", 0.1377, 0.4067, 0.3929], ["B", 0.6089, 0.372, 0.5042], ["O", 0.2038, 0.4425, 0.4737], ["B", 0.0989, 0.9827, 0.6456], ["B", 0.2677, 0.1515, 0.2987], ["Al", 0.6137, 0.6015, 0.1739], ["B", 0.3754, 0.5661, 0.2984], ["B", 0.8175, 0.4951, 0.08], ["Al", 0.2934, 0.5555, 0.5146], ["O", 0.8701, 0.6224, 0.3371], ["O", 0.995, 0.1493, 0.4345], ["Al", 0.7993, 0.2433, 0.753], ["Al", 0.1761, 0.6453, 0.044], ["Al", 0.2794, 0.2127, 0.0516], ["O", 0.7574, 0.6033, 0.084], ["O", 0.9925, 0.9846, 0.606], ["B", 0.7995, 0.3543, 0.43], ["B", 0.8953, 0.9534, 0.9078], ["Al", 0.5859, 0.0492, 0.6761], ["O", 0.1868, 0.9006, 0.2594], ["O", 0.268, 0.9586, 0.0475], ["O", 0.1037, 0.7544, 0.9776], ["B", 0.424, 0.6434, 0.1002], ["O", 0.7783, 0.2296, 0.4254], ["Al", 0.4428, 0.2059, 0.4591], ["O", 0.7786, 0.0018, 0.4755], ["B", 0.7778, 0.8929, 0.2248], ["O", 0.7199, 0.759, 0.9598], ["Al", 0.9328, 0.4978, 0.2981], ["O", 0.2403, 0.1346, 0.181], ["O", 0.6645, 0.1387, 0.7688], ["O", 0.1209, 0.6373, 0.183], ["B", 0.7978, 0.6943, 0.0092], ["Al", 0.3414, 0.9538, 0.7157], ["O", 0.74, 0.3719, 0.7156], ["Al", 0.8668, 0.116, 0.4936], ["Al", 0.6244, 0.7183, 0.4441], ["O", 0.2231, 0.6835, 0.5094], ["O", 0.611, 0.457, 0.1696], ["O", 0.6646, 0.9035, 0.2271], ["O", 0.5853, 0.1125, 0.959], ["B", 0.4023, 0.1936, 0.6597], ["O", 0.4951, 0.0392, 0.1257], ["O", 0.897, 0.3957, 0.3978], ["Al", 0.4109, 0.9123, 0.0847], ["B", 0.2923, 0.8766, 0.2888], ["O", 0.5636, 0.727, 0.7842], ["O", 0.8567, 0.9763, 0.016], ["O", 0.8879, 0.4636, 0.1605], ["O", 0.2371, 0.1168, 0.9317], ["B", 0.7083, 0.2215, 0.3278], ["Al", 0.5296, 0.8287, 0.6661], ["O", 0.9471, 0.2356, 0.7981], ["O", 0.4848, 0.8602, 0.9752], ["O", 0.4946, 0.9903, 0.376], ["O", 0.4941, 0.9579, 0.747], ["O", 0.1963, 0.9249, 0.6184], ["B", 0.6618, 0.3584, 0.179], ["O", 0.3579, 0.515, 0.6404], ["O", 0.8679, 0.0241, 0.8229], ["Al", 0.2106, 0.157, 0.7846], ["O", 0.7116, 0.3255, 0.2773], ["B", 0.0912, 0.1895, 0.3936], ["O", 0.1823, 0.1182, 0.3707], ["O", 0.5878, 0.6884, 0.5972], ["B", 0.7345, 0.3235, 0.9968], ["O", 0.1431, 0.2838, 0.7841], ["O", 0.3249, 0.8808, 0.4056], ["O", 0.3829, 0.8579, 0.2193], ["B", 0.1331, 0.4064, 0.9829], ["O", 0.6429, 0.9247, 0.605], ["B", 0.9161, 0.9931, 0.1142], ["O", 0.3262, 0.6662, 0.0544], ["O", 0.1505, 0.5175, 0.98], ["Al", 0.5739, 0.7545, 0.9392], ["O", 0.5327, 0.6523, 0.0495], ["O", 0.0341, 0.3625, 0.9313], ["B", 0.0409, 0.2968, 0.8381], ["O", 0.0272, 0.0231, 0.1123], ["O", 0.5495, 0.3058, 0.4361], ["O", 0.8488, 0.161, 0.6349], ["O", 0.676, 0.2861, 0.0875], ["O", 0.6408, 0.5445, 0.7393], ["O", 0.3222, 0.1069, 0.6978], ["O", 0.8257, 0.7864, 0.2341], ["O", 0.7335, 0.2484, 0.9044], ["B", 0.726, 0.9103, 0.5148], ["Al", 0.5778, 0.0167, 0.2555], ["O", 0.0859, 0.4915, 0.3149], ["B", 0.5984, 0.645, 0.7053], ["Al", 0.2655, 0.8158, 0.5356], ["O", 0.3843, 0.8354, 0.6262], ["Al", 0.9523, 0.0854, 0.72], ["O", 0.4316, 0.2702, 0.7476], ["O", 0.9117, 0.6964, 0.9981], ["O", 0.5673, 0.4059, 0.6122], ["B", 0.6516, 0.1622, 0.8826], ["O", 0.8549, 0.9806, 0.2125], ["O", 0.4256, 0.2076, 0.038], ["B", 0.6562, 0.44, 0.6905], ["B", 0.259, 0.9986, 0.9364], ["Al", 0.1616, 0.0003, 0.1564], ["O", 0.3567, 0.2685, 0.566], ["O", 0.3705, 0.1848, 0.3318], ["B", 0.1625, 0.5591, 0.2503], ["O", 0.205, 0.3332, 0.0373], ["O", 0.274, 0.5271, 0.2572]]}, "structure_after_r2scan": {"lattice_angstrom": [[11.552, -0.097, 0.027], [-0.097, 12.005, -0.185], [0.027, -0.185, 11.772]], "sites_fractional": [["B", 0.5059, 0.123, 0.0471], ["O", 0.7166, 0.4134, 0.4923], ["O", 0.4164, 0.5689, 0.4074], ["O", 0.7861, 0.4278, 0.9907], ["O", 0.4561, 0.6171, 0.214], ["O", 0.7413, 0.8105, 0.4677], ["O", 0.6769, 0.6674, 0.304], ["B", 0.8015, 0.7001, 0.2963], ["O", 0.9676, 0.8521, 0.8853], ["O", 0.6539, 0.138, 0.2862], ["O", 0.2727, 0.9376, 0.8435], ["O", 0.4973, 0.1327, 0.5903], ["O", 0.1057, 0.3031, 0.3576], ["O", 0.5031, 0.7988, 0.4194], ["B", 0.0004, 0.7645, 0.9502], ["O", 0.0992, 0.059, 0.7381], ["B", 0.4484, 0.8908, 0.3973], ["Al", 0.4035, 0.3798, 0.6539], ["B", 0.1386, 0.408, 0.3886], ["B", 0.6091, 0.368, 0.5105], ["O", 0.2096, 0.4419, 0.4688], ["B", 0.0931, 0.9791, 0.6446], ["B", 0.2681, 0.154, 0.2978], ["Al", 0.6173, 0.6043, 0.1726], ["B", 0.3825, 0.5735, 0.3004], ["B", 0.8183, 0.4982, 0.0815], ["Al", 0.2987, 0.5555, 0.5141], ["O", 0.8765, 0.631, 0.3388], ["O", 0.998, 0.1607, 0.4512], ["Al", 0.7944, 0.2473, 0.7535], ["Al", 0.1738, 0.6388, 0.0445], ["Al", 0.2796, 0.2113, 0.0538], ["O", 0.7602, 0.605, 0.0842], ["O", 0.9854, 0.9796, 0.6037], ["B", 0.802, 0.3581, 0.4325], ["B", 0.8949, 0.9399, 0.9047], ["Al", 0.5861, 0.0502, 0.6743], ["O", 0.1817, 0.9095, 0.2582], ["O", 0.2685, 0.961, 0.0449], ["O", 0.1113, 0.7471, 0.9735], ["B", 0.4258, 0.6433, 0.0995], ["O", 0.7821, 0.235, 0.4223], ["Al", 0.4443, 0.1991, 0.4592], ["O", 0.7744, 0.0069, 0.4668], ["B", 0.781, 0.8932, 0.2264], ["O", 0.7233, 0.751, 0.9553], ["Al", 0.9324, 0.5044, 0.3008], ["O", 0.2364, 0.1366, 0.181], ["O", 0.6613, 0.1403, 0.7718], ["O", 0.1199, 0.6353, 0.1854], ["B", 0.8009, 0.6896, 0.0058], ["Al", 0.338, 0.9533, 0.7119], ["O", 0.7397, 0.3764, 0.7227], ["Al", 0.8621, 0.1217, 0.4925], ["Al", 0.6234, 0.7227, 0.4411], ["O", 0.2253, 0.6792, 0.5086], ["O", 0.6124, 0.4625, 0.177], ["O", 0.6655, 0.9036, 0.2293], ["O", 0.5895, 0.1098, 0.9638], ["B", 0.3981, 0.1917, 0.6592], ["O", 0.4964, 0.0365, 0.127], ["O", 0.8985, 0.4048, 0.3993], ["Al", 0.4107, 0.9114, 0.083], ["B", 0.2874, 0.8797, 0.2865], ["O", 0.5635, 0.7293, 0.7799], ["O", 0.8526, 0.9603, 0.0136], ["O", 0.8864, 0.4679, 0.1634], ["O", 0.2364, 0.1157, 0.9325], ["B", 0.7081, 0.2263, 0.326], ["Al", 0.531, 0.8317, 0.666], ["O", 0.9418, 0.2284, 0.8006], ["O", 0.4858, 0.8543, 0.9753], ["O", 0.4922, 0.9934, 0.3768], ["O", 0.4932, 0.9603, 0.7457], ["O", 0.1918, 0.9209, 0.6171], ["B", 0.6597, 0.3641, 0.1836], ["O", 0.3593, 0.5107, 0.6387], ["O", 0.865, 0.0082, 0.8217], ["Al", 0.2084, 0.1532, 0.7862], ["O", 0.7082, 0.3297, 0.2809], ["B", 0.092, 0.1968, 0.3981], ["O", 0.1823, 0.1258, 0.3731], ["O", 0.5888, 0.6929, 0.5919], ["B", 0.7322, 0.3278, 0.9992], ["O", 0.1423, 0.2782, 0.7888], ["O", 0.3204, 0.8799, 0.4039], ["O", 0.3785, 0.8587, 0.2155], ["B", 0.1322, 0.3991, 0.9898], ["O", 0.6455, 0.9279, 0.6035], ["B", 0.9153, 0.9885, 0.1086], ["O", 0.326, 0.661, 0.0543], ["O", 0.1464, 0.509, 0.9854], ["Al", 0.5749, 0.7506, 0.9366], ["O", 0.5355, 0.6504, 0.0463], ["O", 0.0307, 0.3497, 0.9411], ["B", 0.0381, 0.2881, 0.8437], ["O", 0.0273, 0.0234, 0.1003], ["O", 0.5517, 0.2999, 0.4402], ["O", 0.8388, 0.1566, 0.6371], ["O", 0.6724, 0.2929, 0.0899], ["O", 0.6465, 0.5522, 0.7291], ["O", 0.3191, 0.1032, 0.6949], ["O", 0.8316, 0.7904, 0.2358], ["O", 0.731, 0.2522, 0.9067], ["B", 0.7271, 0.9148, 0.5096], ["Al", 0.5803, 0.0173, 0.257], ["O", 0.0879, 0.4915, 0.3143], ["B", 0.6004, 0.6493, 0.6982], ["Al", 0.2625, 0.8125, 0.533], ["O", 0.3836, 0.8353, 0.6231], ["Al", 0.9426, 0.079, 0.7203], ["O", 0.422, 0.2704, 0.749], ["O", 0.9169, 0.6901, 0.9928], ["O", 0.5651, 0.4009, 0.6183], ["B", 0.6517, 0.1624, 0.8866], ["O", 0.8587, 0.9807, 0.2107], ["O", 0.4285, 0.2032, 0.045], ["B", 0.6575, 0.4435, 0.6919], ["B", 0.2576, 0.9998, 0.935], ["Al", 0.16, 0.0028, 0.1534], ["O", 0.3529, 0.2615, 0.565], ["O", 0.3752, 0.1835, 0.3282], ["B", 0.1641, 0.5613, 0.2521], ["O", 0.2089, 0.3314, 0.0414], ["O", 0.278, 0.5353, 0.2612]]}, "run_times": ["r²SCAN and HSE06 on the channel in our DFT code, 2 runs (3 to 12 atoms): 24 to 45 s each on 16 vCPUs (AMD EPYC, Intel Xeon).", "melt, quench and vibrations of the glass with PET-MAD, 6 runs (125 atoms): 2,730 to 4,845 s each on 4 vCPUs (AMD EPYC).", "r²SCAN relaxation of the glass in our DFT code, 6 runs (125 atoms): 120 to 436 s each on 16 vCPUs (AMD EPYC, Intel Xeon).", "levels of the glass in our DFT code, once with HSE06 and twice with dielectric-dependent PBE0, 6 runs (125 atoms): 251 to 324 s each on 16 vCPUs (AMD EPYC, Intel Xeon).", "melt and quench of the film with PET-MAD, 16 runs (162 atoms): 988 to 3,281 s each on 4 vCPUs (AMD EPYC, Intel Xeon).", "relaxation of the sheet on the film with PET-MAD and D3, 16 runs (198 atoms): 589 to 755 s each on 4 vCPUs (AMD EPYC).", "r²SCAN+rVV10 relaxation of the stack in our DFT code, 16 runs (198 atoms): 75 to 157 s each on 16 vCPUs (AMD EPYC, Intel Xeon)."]}